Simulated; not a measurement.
{"formula": "ZnBe3Se4", "space_group": "P-43m", "property": "electric field gradients and quadrupole couplings", "method": {"name": "r²SCAN", "program": "dft", "known_error": "In our tests on 74 crystals, 83 quadrupole couplings of various elements lay typically 10% from the measured ones, and within 25% four times in five, though small ones can be far off."}, "notes": ["The gradients are for atoms at rest. Vzz is the tensor's principal value of largest size. A coupling is the size of eQVzz/h, for the isotope's tabulated quadrupole moment Q (Stone, IAEA, INDC(NDS)-0833, 2021).", "The remaining notes are on the crystal's structure and ground state.", "The gap in r²SCAN is typically 20 to 30% too narrow, by our tests."], "structure": {"cell": {"a": 5.293}, "sites": [["Zn", "1a", 0, 0, 0], ["Be", "3c", 0, 0.5, 0.5], ["Se", "4e", 0.2618, 0.2618, 0.2618]], "relaxed_in": "r²SCAN", "starting_structure": "a calculated one, made by putting other elements into a structure from the Materials Project or the Crystallography Open Database and relaxing it with the learned potential PET-OMat"}, "values": {"sites": {"Zn": {"Vzz_1e21_V_per_m2": 0.0}, "Be": {"Vzz_1e21_V_per_m2": -0.092, "asymmetry": 0.0, "Vzz_axis": "along ⟨100⟩", "isotope": "9Be", "quadrupole_coupling_size_MHz": 0.118, "highest_NQR_line_MHz": 0.059}, "Se": {"Vzz_1e21_V_per_m2": -1.61, "asymmetry": 0.0}}}, "ground_state": {"method": "r²SCAN", "program": "dft", "energy_above_hull_meV_per_atom": 25, "magnetic_order": "none"}, "notes_on_the_results": {"notes": ["Among the atoms of Be, Vzz lies along 3 different directions."]}, "run_times": {"this_property": ["r²SCAN single point with electric field gradients (8 atoms, 256 k-points): 7 s on 4 vCPUs (AMD EPYC)."]}}